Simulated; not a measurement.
{"formula": "Mg4RhIrGe2", "space_group": "P-6m2", "property": "relaxed structure and formation energy", "method": {"name": "r²SCAN", "program": "dft", "known_error": "On alloys and other crystals with few anions or none in our tests, it missed measured formation enthalpies by 0.05 eV per atom and volumes by 1.5% on average. Its competing phases and elements may have used any of our builds. Put on one zero, their energies agreed within 0.13 meV per atom in nine of ten, but about one magnetic run in fifty ended in another state."}, "notes": ["A learned potential took the relaxation's first steps, and DFT finished it. No distortion of lower symmetry was looked for, except any that an order of spins or orbitals brings, so the crystal may be unstable against one.", "The values with spin–orbit coupling rest on a further run, with no atom moved. All the others leave it out.", "The hull is built from a list of measured and predicted phases of these elements, in the same method. Most of those were relaxed by a learned potential and then loosely by DFT, which in a few left the potential's cell as it was.", "In our tests the cohesive energies of 22 transition metals missed by 0.4 eV per atom on average, and a compound carries its elements' errors in proportion.", "The states at the Fermi level are averaged over about 0.1 eV.", "A label such as Mg1 counts that element's sites, in the structure's order.", "The formation energy is relative to hcp Mg, fcc Rh, fcc Ir and diamond Ge.", "Our list of phases has no other structure of this formula, so none was compared."], "structure": {"cell": {"a": 4.271, "c": 8.757}, "sites": [["Mg", "2g", 0, 0, 0.3335], ["Mg", "2h", "1/3", "2/3", 0.1679], ["Rh", "1a", 0, 0, 0], ["Ir", "1d", "1/3", "2/3", 0.5], ["Ge", "1e", "2/3", "1/3", 0], ["Ge", "1f", "2/3", "1/3", 0.5]], "relaxed_in": "r²SCAN", "before_relaxation": {"source": "a calculated one from the Open Quantum Materials Database", "space_group": "P-6m2", "cell": {"a": 4.312, "c": 8.761}, "sites": [["Mg", "2g", 0, 0, 0.3319], ["Mg", "2h", "1/3", "2/3", 0.168], ["Rh", "1a", 0, 0, 0], ["Ir", "1d", "1/3", "2/3", 0.5], ["Ge", "1e", "2/3", "1/3", 0], ["Ge", "1f", "2/3", "1/3", 0.5]]}}, "values": {"formation_energy_eV_per_atom": -0.523, "energy_above_hull_meV_per_atom": 1, "cohesive_energy_eV_per_atom": 3.92, "band_gap_eV": 0.0, "states_at_fermi_level_per_eV_per_atom": 0.25, "unenhanced_sommerfeld_coefficient_mJ_per_K2_per_mol_of_atoms": 0.58, "density_g_per_cm3": 6.45, "volume_Å3_per_atom": 17.29, "magnetic_order": "none", "formation_energy_with_spin_orbit_eV_per_atom": -0.516, "band_gap_with_spin_orbit_eV": 0.0, "states_at_fermi_level_with_spin_orbit_per_eV_per_atom": 0.26, "dimensions_of_bonding": 3, "is_polar": false, "nearest_neighbours_Å": {"Ir–Ge": 2.47, "Rh–Ge": 2.47, "Mg–Mg": 2.86}, "neighbours": {"Mg1": "4 Mg (3 at 2.86 and 1 at 2.92 Å), 3 Ir at 2.86 Å, 3 Ge at 2.86 Å and 1 Rh at 2.92 Å", "Mg2": "4 Mg (3 at 2.86 and 1 at 2.94 Å), 3 Rh at 2.87 Å, 3 Ge at 2.87 Å and 1 Ir at 2.91 Å", "Rh": "3 Ge at 2.47 Å and 8 Mg (6 at 2.87 and 2 at 2.92 Å)", "Ir": "3 Ge at 2.47 Å and 8 Mg (6 at 2.86 and 2 at 2.91 Å)", "Ge1": "3 Rh at 2.47 Å and 6 Mg at 2.87 Å", "Ge2": "3 Ir at 2.47 Å and 6 Mg at 2.86 Å"}, "lowest_mixture_of_other_formulas": [{"formula": "Mg2IrGe", "space_group": "P6_3/mmc", "share_of_atoms": 0.5, "formation_energy_eV_per_atom": -0.527, "structure_is_from": "OQMD"}, {"formula": "Mg2RhGe", "space_group": "P6_3/mmc", "share_of_atoms": 0.5, "formation_energy_eV_per_atom": -0.52, "structure_is_from": "OQMD"}], "energy_above_that_mixture_meV_per_atom": 1}, "notes_on_the_results": {"notes": ["No lower state came from starting with parallel or opposed spins."]}, "run_times": {"relaxation_and_ground_state": ["The learned potential PET-MAD, first guess at the structure, which DFT may not use (8 atoms): 16 s on 4 vCPUs (AMD EPYC).", "r²SCAN single point, 6 runs: from 9 s (8 atoms, 256 k-points, light settings) to 29 s (16 atoms, 128 k-points, spin-polarised, light settings) on 4 vCPUs (AMD EPYC), summing to 1.7 min.", "r²SCAN single point, 2 runs (16 atoms, 128 k-points, spin-polarised, light settings): 16 to 17 s each on 16 vCPUs (AMD EPYC).", "r²SCAN relaxation (8 atoms, 405 k-points, 6 steps): 19 s on 4 vCPUs (AMD EPYC).", "r²SCAN single point with band energies (8 atoms, 405 k-points, bands at 147 k-points): 30 s on 4 vCPUs (AMD EPYC).", "r²SCAN single point with density of states (8 atoms, 196 k-points, 1,568-point k-mesh for the density of states): 19 s on 4 vCPUs (AMD EPYC).", "r²SCAN+SOC single point with density of states (8 atoms, 196 k-points, 1,568-point k-mesh for the density of states): 17 s on 16 vCPUs (AMD EPYC).", "Together these used 26 vCPU-minutes."]}}